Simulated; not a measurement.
{"formula": "K2CdTl3", "space_group": "Cm", "property": "optical response and colour of a metal", "method": {"name": "r²SCAN", "program": "dft", "known_error": "In our tests on 21 metals, its reflectance near 633 nm missed the measured one by 4 percentage points in the median, but by 19 to 28 in copper, TiN and AuAl₂, and in an earlier test by 38 in VN."}, "notes": ["The spectrum is that of independent particles, without local fields or spin–orbit coupling. The free electrons' damping isn't calculated, but taken as 0.1 eV. The transitions between bands are smeared by 0.1 eV, and their lifetimes, which would smooth peaks and dips, are left out.", "A reflectance is a flat surface's at normal incidence, and the colour is that of its mirror reflection in daylight. They and ε are means over polarisations. The film is free-standing and has that mean ε, and the sunlight is AM1.5G. The sphere is far smaller than the wavelength, and a value for a range is a mean over photon energy. The dip is the lowest clear local minimum from 390 to 750 nm, and its place is only rough.", "The lowest plasmon is taken as the first energy at which ε₁ rises through zero with an ε₂ under 2, or under 5 if that zero is sharp. The strongest peak of energy loss can lie far higher. Over 8 eV ε₁ often grazes zero, so the plasmon can be many eV wide, and another zero could have counted. Its energy hasn't been tested against measurement."], "structure": {"cell": {"a": 12.237, "b": 5.226, "c": 8.591, "beta": 132.86}, "sites": [["K", "2a", 0, 0, 0], ["K", "2a", 0.125, 0, 0.6216], ["Cd", "2a", 0.403, 0, 0.5835], ["Tl", "2a", 0.3987, 0, 0.2142], ["Tl", "2a", 0.715, 0, 0.0277], ["Tl", "2a", 0.732, 0, 0.4084]], "relaxed_in": "r²SCAN", "starting_structure": "a calculated one from the Alexandria database"}, "values": {"unscreened_plasma_energy_of_free_electrons_eV": 2.4, "least_unscreened_plasma_energy_over_polarisations_eV": 1.85, "polarisation_of_plasmon_and_onset": "in the direction in which the crystal conducts best", "lowest_plasmon_eV": 8.5, "interband_onset_eV": null, "reflectance_percent": {"450 nm": 59, "550 nm": 53, "633 nm": 47, "650 nm": 47}, "permittivity_at_633_nm": {"ε1": 5.1, "ε2": 17}, "dip_in_reflectance": {"wavelength_nm": 690, "reflectance_percent": 45}, "interband_ε2": {"0.5 eV": 42, "0.75 eV": 27, "1 eV": 21, "1.25 eV": 21, "1.5 eV": 18, "2 eV": 18, "3 eV": 10, "5 eV": 2.2}, "colour_CIELAB": {"L*": 77, "a*": 1, "b*": -6, "C*": 6}, "sunlight_absorbed_by_an_opaque_piece_percent": 48, "daylight_through_a_10_nm_film_percent": 25, "width_of_hyperbolic_range_eV": 0.0, "absorption_of_a_small_sphere_in_water_um2_per_um3": {"400 to 700 nm": 16, "700 to 1350 nm": 7.0}, "mean_interband_ε2_from_800_to_2500_nm": 24}, "ground_state": {"method": "r²SCAN", "program": "dft", "energy_above_hull_meV_per_atom": 7, "magnetic_order": "none"}, "notes_on_the_results": {"notes": ["The free electrons' plasma energy is 2.40 eV (2.8 along b, 2.4 at 26° from a and 1.9 at 16° from c). The plasmon is given for light polarised in the direction in which the crystal conducts best. That polarisation's ε₁ first rises through zero at 0.77 eV, but with an ε₂ of 25 that is too damped to count as a plasmon. The lowest zero that is sharp, or has little loss, is the plasmon at 8.50 eV.", "Up to 8 eV, the mean ε₂ of the transitions between bands has local peaks of 46 at 0.4 eV and 20 at 2.1 eV. For light polarised in the direction in which the crystal conducts best, the ε₂ of the transitions between bands is already over 1 at 0.3 eV, the lowest energy that is looked at, so no onset is given. A clear window, in which it stays under 1 just above the plasmon, is looked for only where the plasmon lies under 5 eV.", "At 633 nm, by axis, ε is −1.4 + 19i along b, 5.8 + 11i at 19° from c and 11 + 23i at 62° from a. Depending on the polarisation, the reflectance runs from 37 to 54%, a contrast of 18 points by the unrounded values.", "Between 0.5 and 5 eV, a small sphere of it in water absorbs with its most prominent peak at 4.36 eV, where its cross-section for each volume is 168 μm² per μm³ and ε is −3.4 + 2.7i for the polarisation that absorbs most. The sphere's plasmon needs ε₁ near −3.5 and a small ε₂.", "From 1.59 eV to 2.61 eV, ε₁ is negative for one polarisation and positive for another, and that is the widest of several such stretches. But to count as hyperbolic it has to be larger in size than ε₂ in both, and no such range is 0.05 eV wide. Within that stretch it comes nearest at 2.44 eV, where ε is −3.8 + 19i nearly perpendicular to the bc plane and 2.3 + 13i at 6° from c."]}, "run_times": {"this_property": ["r²SCAN single point with independent-particle optics (6 atoms, 320 k-points, 80-point k-mesh for the optics, 94 bands, k·p interpolation between the k-points): 1.9 min on 4 vCPUs (Intel Xeon)."]}}